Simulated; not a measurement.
{"material": "amorphous La₀.₇Zn₀.₃O₁.₃₅ on 4H-SiC", "family": "amorphous insulators on GaN and silicon carbide", "design": {"channel": "4H-SiC", "host": "La", "guest": "Zn", "share": 0.3, "nitrogen": 0}, "what": "one periodic stack of amorphous La₀.₇Zn₀.₃O₁.₃₅ and 4H-SiC(0001), with two interfaces", "formula": "La28Zn12C120H24O66Si120", "method": "Quenched from the melt with the learned potential PET-MAD, and partly relaxed in r²SCAN with the channel's inner planes held. The barriers use this stack's line-up, HSE06 edges for the channel, and dielectric-dependent PBE0 edges for the vibrating glass. The channel is two mirrored halves, whose backs are capped with hydrogen and face each other across a gap.", "check_against_measurements": {"summary": "Barriers for holes were compared with 18 photoemission values from three groups, mostly of simple oxides on GaN. A change of insulator within one group's values was 0.63 eV off, against 1.03 eV for predicting no change, but among the metal oxides alone it was hardly better than predicting no change. Barriers for electrons failed the same check (1.6 eV off, no better than no change), and oxynitrides, the interface's own dipole and the other properties are unchecked.", "properties": {"barrier for holes": {"bar": "missed, with an error in a change of 0.63 eV, where 0.5 was allowed and predicting no change gives 1.03", "least_change_taken_as_resolved": "0.65 eV"}}, "failed": {"barrier for electrons": "an error in a change of 1.63 eV, against a bar of 0.50 and 1.60 for predicting no change"}}, "known_limit": "Against 12 measured cases on GaN and SiC, ten of this method's conduction edges were within about 0.8 eV, as often high as low. MgO's was about 3 eV too low, and that of an oxide of Al and Ti 1.5 eV too high. So a change in the barrier for electrons between insulators was no better than predicting none.", "caveats": ["By our own rule, a cell is partly crystallised if its cations' strongest Bragg peak is over half a perfect crystal's. Glassy ones have 0.15 to 0.4 of it, and some lie between.", "The hybrid's gaps of these glasses can miss those of real films by about 2 eV either way. Silica's is 9.9 eV against a measured 8.9 (Afanas'ev and Stesmans, 2000), and MgO's barriers on GaN are 2.3 eV for holes and 0.1 for electrons, against a measured 1.2 and 2.8 (Supardan and colleagues, 2019)."], "quench_ps": 13.8, "partly_crystallised": false, "strongest_bragg_peak_of_the_cations": 0.264, "barriers_ev": {"electrons": -0.145, "holes": 1.846}, "r2scan_gap_at_one_k_point_ev": 1.123, "largest_force_left_ev_angstrom": 0.162, "structure_from_learned_potential": {"lattice_angstrom": [[9.228, 5.328, 0.0], [-9.228, 5.328, 0.0], [0.0, 0.0, 46.704]], "sites_fractional": [["Si", 0.001, 0.4998, 0.5884], ["Si", 0.1698, 0.8374, 0.5879], ["Si", 0.0006, 0.0033, 0.5803], ["Si", 0.1615, 0.3329, 0.5879], ["Si", 0.3371, 0.6696, 0.5893], ["Si", 0.3271, 0.1661, 0.5867], ["Si", 0.508, 0.5025, 0.5871], ["Si", 0.6747, 0.8333, 0.5874], ["Si", 0.5009, 0.0012, 0.5869], ["Si", 0.6643, 0.3303, 0.5895], ["Si", 0.8359, 0.6687, 0.5884], ["Si", 0.8301, 0.1637, 0.5869], ["C", 0.1691, 0.6688, 0.5747], ["C", 0.3336, 0.0016, 0.5733], ["C", 0.1666, 0.1712, 0.5719], ["C", 0.3347, 0.5005, 0.5751], ["C", 0.5041, 0.8338, 0.5745], ["C", 0.4991, 0.331, 0.5741], ["C", 0.6717, 0.6682, 0.5729], ["C", 0.8327, 0.0007, 0.5718], ["C", 0.6661, 0.1675, 0.5735], ["C", 0.8325, 0.4995, 0.5751], ["C", 0.0018, 0.8339, 0.5732], ["C", 0.9973, 0.3328, 0.5735], ["Si", 0.1674, 0.667, 0.5338], ["Si", 0.3335, 0.0001, 0.533], ["Si", 0.167, 0.1681, 0.532], ["Si", 0.3334, 0.5004, 0.5339], ["Si", 0.5005, 0.8329, 0.5336], ["Si", 0.5002, 0.3328, 0.5334], ["Si", 0.6675, 0.6667, 0.5329], ["Si", 0.8327, 0.0001, 0.5319], ["Si", 0.6665, 0.1674, 0.5332], ["Si", 0.8326, 0.4994, 0.5339], ["Si", 0.0001, 0.8328, 0.5325], ["Si", 0.9994, 0.3336, 0.5332], ["C", 0.1667, 0.5, 0.5195], ["C", 0.3333, 0.8333, 0.5195], ["C", 0.1667, 1.0, 0.5195], ["C", 0.3333, 0.3333, 0.5195], ["C", 0.5, 0.6667, 0.5195], ["C", 0.5, 0.1667, 0.5195], ["C", 0.6667, 0.5, 0.5195], ["C", 0.8333, 0.8333, 0.5195], ["C", 0.6667, 1.0, 0.5195], ["C", 0.8333, 0.3333, 0.5195], ["C", 0.0, 0.6667, 0.5195], ["C", 0.0, 0.1667, 0.5195], ["Si", 0.1667, 0.5, 0.4789], ["Si", 0.3333, 0.8333, 0.4789], ["Si", 0.1667, 1.0, 0.4789], ["Si", 0.3333, 0.3333, 0.4789], ["Si", 0.5, 0.6667, 0.4789], ["Si", 0.5, 0.1667, 0.4789], ["Si", 0.6667, 0.5, 0.4789], ["Si", 0.8333, 0.8333, 0.4789], ["Si", 0.6667, 1.0, 0.4789], ["Si", 0.8333, 0.3333, 0.4789], ["Si", 0.0, 0.6667, 0.4789], ["Si", 0.0, 0.1667, 0.4789], ["C", 0.1667, 0.6667, 0.4654], ["C", 0.3333, 0.0, 0.4654], ["C", 0.1667, 0.1667, 0.4654], ["C", 0.3333, 0.5, 0.4654], ["C", 0.5, 0.8333, 0.4654], ["C", 0.5, 0.3333, 0.4654], ["C", 0.6667, 0.6667, 0.4654], ["C", 0.8333, 0.0, 0.4654], ["C", 0.6667, 0.1667, 0.4654], ["C", 0.8333, 0.5, 0.4654], ["C", 0.0, 0.8333, 0.4654], ["C", 0.0, 0.3333, 0.4654], ["Si", 0.1667, 0.6667, 0.425], ["Si", 0.3333, 0.0, 0.425], ["Si", 0.1667, 0.1667, 0.425], ["Si", 0.3333, 0.5, 0.425], ["Si", 0.5, 0.8333, 0.425], ["Si", 0.5, 0.3333, 0.425], ["Si", 0.6667, 0.6667, 0.425], ["Si", 0.8333, 0.0, 0.425], ["Si", 0.6667, 0.1667, 0.425], ["Si", 0.8333, 0.5, 0.425], ["Si", 0.0, 0.8333, 0.425], ["Si", 0.0, 0.3333, 0.425], ["C", 1.0, 0.5, 0.4117], ["C", 0.1667, 0.8333, 0.4117], ["C", 0.0, 0.0, 0.4117], ["C", 0.1667, 0.3333, 0.4117], ["C", 0.3333, 0.6667, 0.4117], ["C", 0.3333, 0.1667, 0.4117], ["C", 0.5, 0.5, 0.4117], ["C", 0.6667, 0.8333, 0.4117], ["C", 0.5, 1.0, 0.4117], ["C", 0.6667, 0.3333, 0.4117], ["C", 0.8333, 0.6667, 0.4117], ["C", 0.8333, 0.1667, 0.4117], ["Si", 1.0, 0.5, 0.3711], ["Si", 0.1667, 0.8333, 0.3711], ["Si", 0.0, 0.0, 0.3711], ["Si", 0.1667, 0.3333, 0.3711], ["Si", 0.3333, 0.6667, 0.3711], ["Si", 0.3333, 0.1667, 0.3711], ["Si", 0.5, 0.5, 0.3711], ["Si", 0.6667, 0.8333, 0.3711], ["Si", 0.5, 1.0, 0.3711], ["Si", 0.6667, 0.3333, 0.3711], ["Si", 0.8333, 0.6667, 0.3711], ["Si", 0.8333, 0.1667, 0.3711], ["C", 0.1667, 0.6667, 0.3576], ["C", 0.3333, 0.0, 0.3576], ["C", 0.1667, 0.1667, 0.3576], ["C", 0.3333, 0.5, 0.3576], ["C", 0.5, 0.8333, 0.3576], ["C", 0.5, 0.3333, 0.3576], ["C", 0.6667, 0.6667, 0.3576], ["C", 0.8333, 0.0, 0.3576], ["C", 0.6667, 0.1667, 0.3576], ["C", 0.8333, 0.5, 0.3576], ["C", 0.0, 0.8333, 0.3576], ["C", 0.0, 0.3333, 0.3576], ["H", 0.1667, 0.6667, 0.3347], ["H", 0.3333, 0.0, 0.3347], ["H", 0.1667, 0.1667, 0.3347], ["H", 0.3333, 0.5, 0.3347], ["H", 0.5, 0.8333, 0.3347], ["H", 0.5, 0.3333, 0.3347], ["H", 0.6667, 0.6667, 0.3347], ["H", 0.8333, 0.0, 0.3347], ["H", 0.6667, 0.1667, 0.3347], ["H", 0.8333, 0.5, 0.3347], ["H", 0.0, 0.8333, 0.3347], ["H", 0.0, 0.3333, 0.3347], ["Si", 0.9985, 0.5025, 0.0007], ["Si", 0.1684, 0.8342, 0.9991], ["Si", 0.9998, 0.0049, 0.9992], ["Si", 0.1631, 0.3386, 0.0001], ["Si", 0.3362, 0.6715, 0.9985], ["Si", 0.3305, 0.1679, 0.9994], ["Si", 0.4994, 0.5027, 0.0013], ["Si", 0.6696, 0.8327, 0.9992], ["Si", 0.4996, 0.0082, 0.9986], ["Si", 0.6654, 0.3385, 0.9988], ["Si", 0.8376, 0.6719, 0.9985], ["Si", 0.8319, 0.1683, 0.9994], ["C", 0.1679, 0.6679, 0.0133], ["C", 0.3325, 0.0029, 0.0132], ["C", 0.166, 0.1714, 0.0132], ["C", 0.3324, 0.5037, 0.0136], ["C", 0.5024, 0.839, 0.0122], ["C", 0.4985, 0.3339, 0.0134], ["C", 0.6686, 0.6676, 0.0137], ["C", 0.8329, 0.0025, 0.0132], ["C", 0.6671, 0.172, 0.0128], ["C", 0.8321, 0.5032, 0.0133], ["C", 0.0022, 0.8381, 0.0129], ["C", 0.997, 0.3345, 0.0139], ["Si", 0.1672, 0.667, 0.0536], ["Si", 0.3331, 0.0004, 0.0535], ["Si", 0.1666, 0.1673, 0.0536], ["Si", 0.3329, 0.5008, 0.0538], ["Si", 0.5003, 0.8344, 0.053], ["Si", 0.4999, 0.333, 0.0537], ["Si", 0.6674, 0.667, 0.0538], ["Si", 0.8332, 0.0004, 0.0535], ["Si", 0.6668, 0.1677, 0.0533], ["Si", 0.8327, 0.5005, 0.0536], ["Si", 0.0003, 0.8341, 0.0533], ["Si", 0.9993, 0.3332, 0.0539], ["C", 0.1667, 0.5, 0.0673], ["C", 0.3333, 0.8333, 0.0673], ["C", 0.1667, 1.0, 0.0673], ["C", 0.3333, 0.3333, 0.0673], ["C", 0.5, 0.6667, 0.0673], ["C", 0.5, 0.1667, 0.0673], ["C", 0.6667, 0.5, 0.0673], ["C", 0.8333, 0.8333, 0.0673], ["C", 0.6667, 1.0, 0.0673], ["C", 0.8333, 0.3333, 0.0673], ["C", 0.0, 0.6667, 0.0673], ["C", 0.0, 0.1667, 0.0673], ["Si", 0.1667, 0.5, 0.1078], ["Si", 0.3333, 0.8333, 0.1078], ["Si", 0.1667, 1.0, 0.1078], ["Si", 0.3333, 0.3333, 0.1078], ["Si", 0.5, 0.6667, 0.1078], ["Si", 0.5, 0.1667, 0.1078], ["Si", 0.6667, 0.5, 0.1078], ["Si", 0.8333, 0.8333, 0.1078], ["Si", 0.6667, 1.0, 0.1078], ["Si", 0.8333, 0.3333, 0.1078], ["Si", 0.0, 0.6667, 0.1078], ["Si", 0.0, 0.1667, 0.1078], ["C", 0.1667, 0.6667, 0.1213], ["C", 0.3333, 0.0, 0.1213], ["C", 0.1667, 0.1667, 0.1213], ["C", 0.3333, 0.5, 0.1213], ["C", 0.5, 0.8333, 0.1213], ["C", 0.5, 0.3333, 0.1213], ["C", 0.6667, 0.6667, 0.1213], ["C", 0.8333, 0.0, 0.1213], ["C", 0.6667, 0.1667, 0.1213], ["C", 0.8333, 0.5, 0.1213], ["C", 0.0, 0.8333, 0.1213], ["C", 0.0, 0.3333, 0.1213], ["Si", 0.1667, 0.6667, 0.1617], ["Si", 0.3333, 0.0, 0.1617], ["Si", 0.1667, 0.1667, 0.1617], ["Si", 0.3333, 0.5, 0.1617], ["Si", 0.5, 0.8333, 0.1617], ["Si", 0.5, 0.3333, 0.1617], ["Si", 0.6667, 0.6667, 0.1617], ["Si", 0.8333, 0.0, 0.1617], ["Si", 0.6667, 0.1667, 0.1617], ["Si", 0.8333, 0.5, 0.1617], ["Si", 0.0, 0.8333, 0.1617], ["Si", 0.0, 0.3333, 0.1617], ["C", 1.0, 0.5, 0.1751], ["C", 0.1667, 0.8333, 0.1751], ["C", 0.0, 0.0, 0.1751], ["C", 0.1667, 0.3333, 0.1751], ["C", 0.3333, 0.6667, 0.1751], ["C", 0.3333, 0.1667, 0.1751], ["C", 0.5, 0.5, 0.1751], ["C", 0.6667, 0.8333, 0.1751], ["C", 0.5, 1.0, 0.1751], ["C", 0.6667, 0.3333, 0.1751], ["C", 0.8333, 0.6667, 0.1751], ["C", 0.8333, 0.1667, 0.1751], ["Si", 1.0, 0.5, 0.2156], ["Si", 0.1667, 0.8333, 0.2156], ["Si", 0.0, 0.0, 0.2156], ["Si", 0.1667, 0.3333, 0.2156], ["Si", 0.3333, 0.6667, 0.2156], ["Si", 0.3333, 0.1667, 0.2156], ["Si", 0.5, 0.5, 0.2156], ["Si", 0.6667, 0.8333, 0.2156], ["Si", 0.5, 1.0, 0.2156], ["Si", 0.6667, 0.3333, 0.2156], ["Si", 0.8333, 0.6667, 0.2156], ["Si", 0.8333, 0.1667, 0.2156], ["C", 0.1667, 0.6667, 0.2291], ["C", 0.3333, 0.0, 0.2291], ["C", 0.1667, 0.1667, 0.2291], ["C", 0.3333, 0.5, 0.2291], ["C", 0.5, 0.8333, 0.2291], ["C", 0.5, 0.3333, 0.2291], ["C", 0.6667, 0.6667, 0.2291], ["C", 0.8333, 0.0, 0.2291], ["C", 0.6667, 0.1667, 0.2291], ["C", 0.8333, 0.5, 0.2291], ["C", 0.0, 0.8333, 0.2291], ["C", 0.0, 0.3333, 0.2291], ["H", 0.1667, 0.6667, 0.2521], ["H", 0.3333, 0.0, 0.2521], ["H", 0.1667, 0.1667, 0.2521], ["H", 0.3333, 0.5, 0.2521], ["H", 0.5, 0.8333, 0.2521], ["H", 0.5, 0.3333, 0.2521], ["H", 0.6667, 0.6667, 0.2521], ["H", 0.8333, 0.0, 0.2521], ["H", 0.6667, 0.1667, 0.2521], ["H", 0.8333, 0.5, 0.2521], ["H", 0.0, 0.8333, 0.2521], ["H", 0.0, 0.3333, 0.2521], ["O", 0.1341, 0.9376, 0.8399], ["La", 0.5813, 0.893, 0.6553], ["O", 0.373, 0.1181, 0.7121], ["O", 0.1736, 0.8282, 0.9648], ["O", 0.2941, 0.1545, 0.621], ["O", 0.3795, 0.3671, 0.9099], ["O", 0.1205, 0.6588, 0.846], ["La", 0.1357, 0.2443, 0.7151], ["O", 0.4968, 0.0023, 0.6216], ["O", 0.5603, 0.7063, 0.9036], ["O", 0.7164, 0.3226, 0.763], ["O", 0.7976, 0.5392, 0.8266], ["O", 0.0188, 0.0092, 0.7386], ["O", 0.7888, 0.0154, 0.9103], ["La", 0.3505, 0.4735, 0.6521], ["Zn", 0.4191, 0.5394, 0.8837], ["Zn", 0.3186, 0.3424, 0.9494], ["La", 0.4735, 0.1904, 0.923], ["La", 0.7617, 0.1603, 0.8763], ["O", 0.1657, 0.4348, 0.6843], ["O", 0.1572, 0.3482, 0.9649], ["O", 0.4563, 0.5566, 0.8425], ["La", 0.1552, 0.5544, 0.9297], ["O", 0.7063, 0.8424, 0.6216], ["O", 0.0045, 0.1101, 0.6752], ["La", 0.5608, 0.3922, 0.8427], ["O", 0.5006, 0.0266, 0.9641], ["Zn", 0.4781, 0.3295, 0.7119], ["O", 0.6214, 0.2093, 0.8333], ["O", 0.4937, 0.498, 0.9667], ["Zn", 0.8258, 0.337, 0.9457], ["O", 0.9186, 0.6783, 0.755], ["O", 0.425, 0.8776, 0.8194], ["O", 0.8993, 0.3797, 0.9074], ["Zn", 0.1986, 0.5949, 0.7689], ["La", 0.9381, 0.2888, 0.6578], ["O", 0.7077, 0.0533, 0.7887], ["O", 0.5116, 0.6849, 0.6828], ["Zn", 0.8668, 0.8292, 0.7567], ["O", 0.1281, 0.7247, 0.9038], ["La", 0.0077, 0.0627, 0.8351], ["O", 0.9118, 0.4866, 0.6783], ["O", 0.4766, 0.3335, 0.7939], ["O", 0.2228, 0.952, 0.7745], ["La", 0.912, 0.5754, 0.8773], ["La", 0.7175, 0.5127, 0.6594], ["O", 0.1518, 0.2288, 0.7967], ["La", 0.1729, 0.881, 0.7252], ["La", 0.4744, 0.0696, 0.7883], ["O", 0.358, 0.5834, 0.7836], ["La", 0.9112, 0.4671, 0.7274], ["O", 0.0526, 0.8249, 0.6798], ["O", 0.6837, 0.093, 0.6913], ["O", 0.6652, 0.7725, 0.7534], ["O", 0.8312, 0.1709, 0.964], ["La", 0.4339, 0.6743, 0.7276], ["O", 0.5348, 0.5126, 0.6211], ["O", 0.8176, 0.1408, 0.6211], ["La", 0.7573, 0.0425, 0.7411], ["O", 0.3433, 0.6766, 0.9635], ["Zn", 0.1199, 0.0593, 0.7765], ["O", 0.991, 0.4962, 0.966], ["O", 0.1656, 0.8497, 0.6227], ["Zn", 0.9521, 0.1252, 0.9372], ["Zn", 0.158, 0.271, 0.9016], ["O", 0.2642, 0.0425, 0.9002], ["O", 0.0008, 0.0139, 0.9645], ["O", 0.3257, 0.1721, 0.9643], ["Zn", 0.7528, 0.8457, 0.8859], ["O", 0.6549, 0.3213, 0.6248], ["La", 0.5531, 0.8847, 0.9343], ["O", 0.2113, 0.469, 0.8852], ["O", 0.9664, 0.275, 0.842], ["O", 0.4646, 0.3482, 0.6709], ["O", 0.3438, 0.6759, 0.6246], ["O", 0.3865, 0.4155, 0.7371], ["La", 0.6514, 0.5023, 0.7626], ["O", 0.6838, 0.4698, 0.7147], ["La", 0.1969, 0.4988, 0.8343], ["Zn", 0.3309, 0.3827, 0.7808], ["O", 0.7581, 0.9397, 0.85], ["O", 0.3643, 0.8848, 0.68], ["O", 0.6639, 0.3447, 0.9632], ["O", 0.8612, 0.7515, 0.8976], ["O", 0.186, 0.658, 0.7321], ["La", 0.425, 0.1222, 0.6541], ["O", 0.5295, 0.0348, 0.8967], ["O", 0.656, 0.4181, 0.8909], ["O", 0.957, 0.2729, 0.7352], ["O", 0.8472, 0.6778, 0.9639], ["O", 0.1467, 0.3219, 0.6224], ["La", 0.0001, 0.9403, 0.6451], ["O", 0.0441, 0.5199, 0.7935], ["O", 0.6766, 0.8217, 0.9649], ["O", 0.0065, 0.4976, 0.623], ["La", 0.5931, 0.815, 0.8112], ["La", 0.0702, 0.8917, 0.9301], ["La", 0.8305, 0.3068, 0.8043], ["O", 0.9216, 0.901, 0.7972], ["La", 0.1482, 0.6835, 0.6583], ["O", 0.495, 0.9342, 0.7444], ["Zn", 0.4981, 0.0311, 0.7095], ["La", 0.6638, 0.586, 0.9303], ["O", 0.8532, 0.686, 0.6232], ["La", 0.292, 0.8961, 0.8666], ["La", 0.0294, 0.7411, 0.8061]]}, "structure_after_r2scan": {"lattice_angstrom": [[9.228, 5.328, 0.0], [-9.228, 5.328, 0.0], [0.0, 0.0, 46.704]], "sites_fractional": [["Si", 0.9972, 0.4938, 0.5879], ["Si", 0.17, 0.8353, 0.5883], ["Si", 0.9993, 1.0, 0.5767], ["Si", 0.1581, 0.3286, 0.5874], ["Si", 0.3342, 0.663, 0.5896], ["Si", 0.3285, 0.1648, 0.5866], ["Si", 0.5058, 0.4987, 0.5873], ["Si", 0.6749, 0.8293, 0.5874], ["Si", 0.5007, 0.9969, 0.587], ["Si", 0.662, 0.3255, 0.589], ["Si", 0.8305, 0.6594, 0.5883], ["Si", 0.829, 0.1617, 0.5862], ["C", 0.1669, 0.6656, 0.5753], ["C", 0.3334, 0.9991, 0.5737], ["C", 0.1654, 0.1672, 0.572], ["C", 0.3323, 0.4958, 0.5752], ["C", 0.503, 0.8293, 0.575], ["C", 0.4982, 0.3292, 0.5738], ["C", 0.6694, 0.6639, 0.5729], ["C", 0.8321, 0.9978, 0.5717], ["C", 0.6643, 0.1634, 0.5732], ["C", 0.8306, 0.4948, 0.5746], ["C", 0.9994, 0.8306, 0.5743], ["C", 0.9959, 0.3295, 0.5729], ["Si", 0.1675, 0.6667, 0.534], ["Si", 0.334, 0.9998, 0.5333], ["Si", 0.1674, 0.1681, 0.5315], ["Si", 0.333, 0.4997, 0.534], ["Si", 0.5002, 0.8318, 0.5338], ["Si", 0.5003, 0.3325, 0.5334], ["Si", 0.6666, 0.6655, 0.533], ["Si", 0.8321, 0.9997, 0.5314], ["Si", 0.6662, 0.1669, 0.5332], ["Si", 0.8317, 0.4982, 0.5338], ["Si", 0.9996, 0.8317, 0.5322], ["Si", 0.9991, 0.3333, 0.533], ["C", 0.1667, 0.5, 0.5195], ["C", 0.3333, 0.8333, 0.5195], ["C", 0.1667, 1.0, 0.5195], ["C", 0.3333, 0.3333, 0.5195], ["C", 0.5, 0.6667, 0.5195], ["C", 0.5, 0.1667, 0.5195], ["C", 0.6667, 0.5, 0.5195], ["C", 0.8333, 0.8333, 0.5195], ["C", 0.6667, 1.0, 0.5195], ["C", 0.8333, 0.3333, 0.5195], ["C", 0.0, 0.6667, 0.5195], ["C", 0.0, 0.1667, 0.5195], ["Si", 0.1667, 0.5, 0.4789], ["Si", 0.3333, 0.8333, 0.4789], ["Si", 0.1667, 1.0, 0.4789], ["Si", 0.3333, 0.3333, 0.4789], ["Si", 0.5, 0.6667, 0.4789], ["Si", 0.5, 0.1667, 0.4789], ["Si", 0.6667, 0.5, 0.4789], ["Si", 0.8333, 0.8333, 0.4789], ["Si", 0.6667, 1.0, 0.4789], ["Si", 0.8333, 0.3333, 0.4789], ["Si", 0.0, 0.6667, 0.4789], ["Si", 0.0, 0.1667, 0.4789], ["C", 0.1667, 0.6667, 0.4654], ["C", 0.3333, 0.0, 0.4654], ["C", 0.1667, 0.1667, 0.4654], ["C", 0.3333, 0.5, 0.4654], ["C", 0.5, 0.8333, 0.4654], ["C", 0.5, 0.3333, 0.4654], ["C", 0.6667, 0.6667, 0.4654], ["C", 0.8333, 0.0, 0.4654], ["C", 0.6667, 0.1667, 0.4654], ["C", 0.8333, 0.5, 0.4654], ["C", 0.0, 0.8333, 0.4654], ["C", 0.0, 0.3333, 0.4654], ["Si", 0.1667, 0.6667, 0.425], ["Si", 0.3333, 0.0, 0.425], ["Si", 0.1667, 0.1667, 0.425], ["Si", 0.3333, 0.5, 0.425], ["Si", 0.5, 0.8333, 0.425], ["Si", 0.5, 0.3333, 0.425], ["Si", 0.6667, 0.6667, 0.425], ["Si", 0.8333, 0.0, 0.425], ["Si", 0.6667, 0.1667, 0.425], ["Si", 0.8333, 0.5, 0.425], ["Si", 0.0, 0.8333, 0.425], ["Si", 0.0, 0.3333, 0.425], ["C", 1.0, 0.5, 0.4117], ["C", 0.1667, 0.8333, 0.4117], ["C", 0.0, 0.0, 0.4117], ["C", 0.1667, 0.3333, 0.4117], ["C", 0.3333, 0.6667, 0.4117], ["C", 0.3333, 0.1667, 0.4117], ["C", 0.5, 0.5, 0.4117], ["C", 0.6667, 0.8333, 0.4117], ["C", 0.5, 1.0, 0.4117], ["C", 0.6667, 0.3333, 0.4117], ["C", 0.8333, 0.6667, 0.4117], ["C", 0.8333, 0.1667, 0.4117], ["Si", 1.0, 0.5, 0.3711], ["Si", 0.1667, 0.8333, 0.3711], ["Si", 0.0, 0.0, 0.3711], ["Si", 0.1667, 0.3333, 0.3711], ["Si", 0.3333, 0.6667, 0.3711], ["Si", 0.3333, 0.1667, 0.3711], ["Si", 0.5, 0.5, 0.3711], ["Si", 0.6667, 0.8333, 0.3711], ["Si", 0.5, 1.0, 0.3711], ["Si", 0.6667, 0.3333, 0.3711], ["Si", 0.8333, 0.6667, 0.3711], ["Si", 0.8333, 0.1667, 0.3711], ["C", 0.1667, 0.6667, 0.3576], ["C", 0.3333, 0.0, 0.3576], ["C", 0.1667, 0.1667, 0.3576], ["C", 0.3333, 0.5, 0.3576], ["C", 0.5, 0.8333, 0.3576], ["C", 0.5, 0.3333, 0.3576], ["C", 0.6667, 0.6667, 0.3576], ["C", 0.8333, 0.0, 0.3576], ["C", 0.6667, 0.1667, 0.3576], ["C", 0.8333, 0.5, 0.3576], ["C", 0.0, 0.8333, 0.3576], ["C", 0.0, 0.3333, 0.3576], ["H", 0.1667, 0.6667, 0.3347], ["H", 0.3333, 0.0, 0.3347], ["H", 0.1667, 0.1667, 0.3347], ["H", 0.3333, 0.5, 0.3347], ["H", 0.5, 0.8333, 0.3347], ["H", 0.5, 0.3333, 0.3347], ["H", 0.6667, 0.6667, 0.3347], ["H", 0.8333, 0.0, 0.3347], ["H", 0.6667, 0.1667, 0.3347], ["H", 0.8333, 0.5, 0.3347], ["H", 0.0, 0.8333, 0.3347], ["H", 0.0, 0.3333, 0.3347], ["Si", 0.9997, 0.502, 0.0003], ["Si", 0.1705, 0.835, 0.9999], ["Si", 0.002, 0.0021, 0.9997], ["Si", 0.1642, 0.3354, 0.0002], ["Si", 0.3318, 0.6663, 0.9991], ["Si", 0.3322, 0.1662, 0.0005], ["Si", 0.5, 0.5036, 0.0016], ["Si", 0.6698, 0.8353, 1.0], ["Si", 0.5005, 0.0041, 0.9989], ["Si", 0.6649, 0.3359, 0.9991], ["Si", 0.8368, 0.6701, 0.9992], ["Si", 0.8329, 0.1685, 0.0004], ["C", 0.1669, 0.667, 0.0133], ["C", 0.3351, 0.002, 0.0135], ["C", 0.1666, 0.169, 0.0132], ["C", 0.3319, 0.5013, 0.0137], ["C", 0.5005, 0.8351, 0.0121], ["C", 0.4997, 0.3347, 0.0133], ["C", 0.6693, 0.6691, 0.0134], ["C", 0.835, 0.0024, 0.0132], ["C", 0.6667, 0.17, 0.0128], ["C", 0.8323, 0.5013, 0.0128], ["C", 0.0024, 0.8357, 0.013], ["C", 0.9989, 0.3348, 0.0136], ["Si", 0.1667, 0.6665, 0.0537], ["Si", 0.3338, 0.0003, 0.0538], ["Si", 0.1665, 0.1669, 0.0537], ["Si", 0.3326, 0.5002, 0.0539], ["Si", 0.4998, 0.8335, 0.0532], ["Si", 0.5002, 0.3332, 0.0538], ["Si", 0.6674, 0.6672, 0.0538], ["Si", 0.8338, 0.0004, 0.0538], ["Si", 0.6664, 0.1673, 0.0535], ["Si", 0.8329, 0.5001, 0.0535], ["Si", 0.0004, 0.8336, 0.0536], ["Si", 1.0, 0.3336, 0.0539], ["C", 0.1667, 0.5, 0.0673], ["C", 0.3333, 0.8333, 0.0673], ["C", 0.1667, 1.0, 0.0673], ["C", 0.3333, 0.3333, 0.0673], ["C", 0.5, 0.6667, 0.0673], ["C", 0.5, 0.1667, 0.0673], ["C", 0.6667, 0.5, 0.0673], ["C", 0.8333, 0.8333, 0.0673], ["C", 0.6667, 1.0, 0.0673], ["C", 0.8333, 0.3333, 0.0673], ["C", 0.0, 0.6667, 0.0673], ["C", 0.0, 0.1667, 0.0673], ["Si", 0.1667, 0.5, 0.1078], ["Si", 0.3333, 0.8333, 0.1078], ["Si", 0.1667, 1.0, 0.1078], ["Si", 0.3333, 0.3333, 0.1078], ["Si", 0.5, 0.6667, 0.1078], ["Si", 0.5, 0.1667, 0.1078], ["Si", 0.6667, 0.5, 0.1078], ["Si", 0.8333, 0.8333, 0.1078], ["Si", 0.6667, 1.0, 0.1078], ["Si", 0.8333, 0.3333, 0.1078], ["Si", 0.0, 0.6667, 0.1078], ["Si", 0.0, 0.1667, 0.1078], ["C", 0.1667, 0.6667, 0.1213], ["C", 0.3333, 0.0, 0.1213], ["C", 0.1667, 0.1667, 0.1213], ["C", 0.3333, 0.5, 0.1213], ["C", 0.5, 0.8333, 0.1213], ["C", 0.5, 0.3333, 0.1213], ["C", 0.6667, 0.6667, 0.1213], ["C", 0.8333, 0.0, 0.1213], ["C", 0.6667, 0.1667, 0.1213], ["C", 0.8333, 0.5, 0.1213], ["C", 0.0, 0.8333, 0.1213], ["C", 0.0, 0.3333, 0.1213], ["Si", 0.1667, 0.6667, 0.1617], ["Si", 0.3333, 0.0, 0.1617], ["Si", 0.1667, 0.1667, 0.1617], ["Si", 0.3333, 0.5, 0.1617], ["Si", 0.5, 0.8333, 0.1617], ["Si", 0.5, 0.3333, 0.1617], ["Si", 0.6667, 0.6667, 0.1617], ["Si", 0.8333, 0.0, 0.1617], ["Si", 0.6667, 0.1667, 0.1617], ["Si", 0.8333, 0.5, 0.1617], ["Si", 0.0, 0.8333, 0.1617], ["Si", 0.0, 0.3333, 0.1617], ["C", 1.0, 0.5, 0.1751], ["C", 0.1667, 0.8333, 0.1751], ["C", 0.0, 0.0, 0.1751], ["C", 0.1667, 0.3333, 0.1751], ["C", 0.3333, 0.6667, 0.1751], ["C", 0.3333, 0.1667, 0.1751], ["C", 0.5, 0.5, 0.1751], ["C", 0.6667, 0.8333, 0.1751], ["C", 0.5, 1.0, 0.1751], ["C", 0.6667, 0.3333, 0.1751], ["C", 0.8333, 0.6667, 0.1751], ["C", 0.8333, 0.1667, 0.1751], ["Si", 1.0, 0.5, 0.2156], ["Si", 0.1667, 0.8333, 0.2156], ["Si", 0.0, 0.0, 0.2156], ["Si", 0.1667, 0.3333, 0.2156], ["Si", 0.3333, 0.6667, 0.2156], ["Si", 0.3333, 0.1667, 0.2156], ["Si", 0.5, 0.5, 0.2156], ["Si", 0.6667, 0.8333, 0.2156], ["Si", 0.5, 1.0, 0.2156], ["Si", 0.6667, 0.3333, 0.2156], ["Si", 0.8333, 0.6667, 0.2156], ["Si", 0.8333, 0.1667, 0.2156], ["C", 0.1667, 0.6667, 0.2291], ["C", 0.3333, 0.0, 0.2291], ["C", 0.1667, 0.1667, 0.2291], ["C", 0.3333, 0.5, 0.2291], ["C", 0.5, 0.8333, 0.2291], ["C", 0.5, 0.3333, 0.2291], ["C", 0.6667, 0.6667, 0.2291], ["C", 0.8333, 0.0, 0.2291], ["C", 0.6667, 0.1667, 0.2291], ["C", 0.8333, 0.5, 0.2291], ["C", 0.0, 0.8333, 0.2291], ["C", 0.0, 0.3333, 0.2291], ["H", 0.1667, 0.6667, 0.2521], ["H", 0.3333, 0.0, 0.2521], ["H", 0.1667, 0.1667, 0.2521], ["H", 0.3333, 0.5, 0.2521], ["H", 0.5, 0.8333, 0.2521], ["H", 0.5, 0.3333, 0.2521], ["H", 0.6667, 0.6667, 0.2521], ["H", 0.8333, 0.0, 0.2521], ["H", 0.6667, 0.1667, 0.2521], ["H", 0.8333, 0.5, 0.2521], ["H", 0.0, 0.8333, 0.2521], ["H", 0.0, 0.3333, 0.2521], ["O", 0.0809, 0.8448, 0.8453], ["La", 0.5581, 0.8548, 0.6543], ["O", 0.3453, 0.0692, 0.7114], ["O", 0.1813, 0.838, 0.9654], ["O", 0.297, 0.1599, 0.6208], ["O", 0.4149, 0.3521, 0.9133], ["O", 0.1215, 0.5974, 0.8489], ["La", 0.1149, 0.1972, 0.7174], ["O", 0.4953, 0.992, 0.6219], ["O", 0.5373, 0.6658, 0.9055], ["O", 0.6918, 0.269, 0.7645], ["O", 0.794, 0.515, 0.8294], ["O", 0.9931, 0.9569, 0.7397], ["O", 0.7768, 0.9863, 0.9079], ["La", 0.3397, 0.4366, 0.6521], ["Zn", 0.4139, 0.5004, 0.8836], ["Zn", 0.3255, 0.3364, 0.9507], ["La", 0.4637, 0.1529, 0.9262], ["La", 0.7413, 0.1495, 0.8776], ["O", 0.1686, 0.4018, 0.6883], ["O", 0.1622, 0.3411, 0.9646], ["O", 0.4362, 0.4989, 0.8431], ["La", 0.1465, 0.5045, 0.9289], ["O", 0.7133, 0.8394, 0.6215], ["O", 0.9912, 0.0812, 0.6754], ["La", 0.5632, 0.3498, 0.8417], ["O", 0.5039, 0.0134, 0.9636], ["Zn", 0.4583, 0.2805, 0.7121], ["O", 0.6229, 0.1664, 0.8316], ["O", 0.4961, 0.5052, 0.9667], ["Zn", 0.8266, 0.3307, 0.9465], ["O", 0.897, 0.6246, 0.7561], ["O", 0.3974, 0.8358, 0.819], ["O", 0.9093, 0.3661, 0.9084], ["Zn", 0.179, 0.5393, 0.7701], ["La", 0.9359, 0.2645, 0.6574], ["O", 0.6808, 0.9854, 0.7855], ["O", 0.5026, 0.6518, 0.6828], ["Zn", 0.8428, 0.7753, 0.7583], ["O", 0.1377, 0.7044, 0.9049], ["La", 0.9672, 0.9853, 0.838], ["O", 0.8996, 0.4498, 0.6791], ["O", 0.4552, 0.2757, 0.7946], ["O", 0.204, 0.9088, 0.7747], ["La", 0.9153, 0.5552, 0.8767], ["La", 0.7081, 0.4835, 0.6598], ["O", 0.128, 0.1781, 0.8003], ["La", 0.1453, 0.8318, 0.7263], ["La", 0.4604, 0.0287, 0.7859], ["O", 0.3336, 0.5235, 0.7858], ["La", 0.8885, 0.4147, 0.7285], ["O", 0.0193, 0.7867, 0.6793], ["O", 0.6596, 0.0419, 0.6913], ["O", 0.6382, 0.7099, 0.7541], ["O", 0.8318, 0.1699, 0.965], ["La", 0.4006, 0.6157, 0.7259], ["O", 0.5308, 0.5081, 0.6216], ["O", 0.8161, 0.135, 0.6201], ["La", 0.7297, 0.9758, 0.7375], ["O", 0.3281, 0.661, 0.9638], ["Zn", 0.0938, 0.0098, 0.7784], ["O", 0.9947, 0.4955, 0.9651], ["O", 0.1654, 0.8491, 0.6234], ["Zn", 0.8517, 0.0189, 0.9458], ["Zn", 0.2191, 0.2156, 0.8956], ["O", 0.2242, 0.0473, 0.8985], ["O", 0.0033, 0.0026, 0.9642], ["O", 0.3309, 0.1684, 0.9652], ["Zn", 0.7234, 0.8025, 0.8868], ["O", 0.6504, 0.3127, 0.624], ["La", 0.5115, 0.8376, 0.934], ["O", 0.1966, 0.3733, 0.887], ["O", 0.9361, 0.2097, 0.8441], ["O", 0.455, 0.3156, 0.6715], ["O", 0.3366, 0.6603, 0.625], ["O", 0.364, 0.3609, 0.7385], ["La", 0.6269, 0.4516, 0.7625], ["O", 0.6643, 0.4177, 0.7157], ["La", 0.1724, 0.4224, 0.8348], ["Zn", 0.3085, 0.3231, 0.7822], ["O", 0.7231, 0.8603, 0.8478], ["O", 0.3391, 0.8436, 0.6787], ["O", 0.661, 0.3383, 0.9626], ["O", 0.8409, 0.7124, 0.8989], ["O", 0.161, 0.6092, 0.7344], ["La", 0.398, 0.0858, 0.6536], ["O", 0.4928, 0.9874, 0.8971], ["O", 0.6539, 0.3371, 0.8882], ["O", 0.9287, 0.2158, 0.7387], ["O", 0.8423, 0.6739, 0.964], ["O", 0.1376, 0.3112, 0.6219], ["La", 0.9771, 0.907, 0.6452], ["O", 0.0245, 0.4595, 0.7951], ["O", 0.6823, 0.8415, 0.9647], ["O", 0.9966, 0.4819, 0.6225], ["La", 0.5567, 0.7543, 0.8097], ["La", 0.0502, 0.8534, 0.9315], ["La", 0.8241, 0.2278, 0.8002], ["O", 0.91, 0.8491, 0.7978], ["La", 0.1285, 0.6586, 0.6569], ["O", 0.4679, 0.8766, 0.7425], ["Zn", 0.471, 0.9807, 0.7088], ["La", 0.6596, 0.5461, 0.9313], ["O", 0.8455, 0.6658, 0.6232], ["La", 0.2802, 0.8471, 0.8644], ["La", 0.0143, 0.6831, 0.8054]]}, "definitions": "The barrier for holes is the channel's valence edge less the insulator's, and that for electrons is the insulator's conduction edge less the channel's. By our own rule, the glass's valence edge passes over one filled level for every 20 anions, which in oxides usually puts it 0.2 to 0.7 eV under the highest, and with nitrogen can put it further. Its conduction edge passes over up to as many empty levels that are spread over fewer than ten atoms.", "run_times": ["r²SCAN and HSE06 on the channel's crystal (8 atoms): 8 s on 16 vCPUs (Intel Xeon).", "melt, quench and vibrations of the glass with PET-MAD, 6 runs (101 atoms): 1,737 to 2,288 s each on 4 vCPUs (AMD EPYC).", "r²SCAN relaxation of the glass in the DFT code, 6 runs (101 atoms): 233 to 1,755 s each on 16 vCPUs (AMD EPYC, Intel Xeon).", "levels of the glass in the DFT code, once with HSE06 and twice with dielectric-dependent PBE0, 6 runs (101 atoms): 475 to 883 s each on 16 vCPUs (AMD EPYC, Intel Xeon).", "melt and quench of the insulator on the channel with PET-MAD, 10 runs (274 atoms): 927 to 1,659 s each on 16 vCPUs (AMD EPYC, Intel Xeon).", "r²SCAN relaxation of the stack in the DFT code, 10 runs (370 atoms): 252 to 1,407 s each on 16 vCPUs (AMD EPYC, Intel Xeon)."]}